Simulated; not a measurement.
{"material": "Si₀.₉₃₇₅Ge₀.₀₃₁₂₅Sn₀.₀₃₁₂₅/Si₀.₇₁₈₇₅Ge₀.₁₅₆₂₅Sn₀.₁₂₅ on Si₀.₅Ge₀.₅(001)", "family": "junctions of silicon, germanium and tin", "design": {"substrate": "Si0.5Ge0.5", "face": "001", "first": "Si0.9375Ge0.03125Sn0.03125", "second": "Si0.71875Ge0.15625Sn0.125"}, "junction": "Si₀.₉₃₇₅Ge₀.₀₃₁₂₅Sn₀.₀₃₁₂₅/Si₀.₇₁₈₇₅Ge₀.₁₅₆₂₅Sn₀.₁₂₅ on Si₀.₅Ge₀.₅(001)", "substrate": "Si0.5Ge0.5", "face": "001", "method": "VASP. Each layer is strained to the substrate's lattice and relaxed in r²SCAN+rVV10. Its band edges are HSE06's, plus the shift that spin–orbit coupling gives the valence edge in r²SCAN. A superlattice of the two, relaxed in r²SCAN, lines them up. An alloy's conduction edge is the centre of its lowest unfolded valley. Its valence edge comes from the centre of its cell's three top levels, split again by the standard three-band formula, with its parents' calculated splitting under this strain and the cell's own strength of spin–orbit coupling.", "check_against_measurements": {"summary": "Against 19 measured junctions on (001), the barrier for holes missed by 0.10 eV on average, which passed narrowly. Most were measured by only one laboratory each, 17 have pure silicon as one side, and only three differ in tin, by up to 10%. The four barriers for electrons all join silicon to alloys with at most 35% germanium, so those in germanium-rich or tin alloys are unchecked, as are junctions of germanium with its tin alloys, the (110) face and the gaps.", "properties": {"barrier for holes": {"bar": "met", "least_change_taken_as_resolved": "0.2 eV"}, "barrier for electrons": {"bar": "missed, with only four measured junctions against the six needed, though those were 0.05 eV off on average", "least_change_taken_as_resolved": "0.2 eV"}}}, "limits": "The atoms are at rest and the interfaces abrupt. Each layer is taken as coherent and uniform, whether or not it could be grown so. This method's gaps are mostly too small, by up to about 0.3 eV in cubic III–V compounds, 0.5 in cubic II–VI ones and 0.9 in ZnO, so it can close a narrow gap that is really open. Against the centre of the top levels in cells of 256 atoms, in r²SCAN without spin–orbit coupling, an alloy's valence edge was mostly within 0.04 eV, but up to 0.12 too low in alloys of very unlike anions, whose highest, partly localised level lay up to 0.18 above it. The small cell also mixes the valleys, so the conduction edge can lie 0.3 eV above the cell's lowest level, and is then uncertain by about 0.1.", "definition": "A barrier is the step in energy that a carrier meets in passing from the first layer into the second, as the mean of the superlattice's two interfaces. For electrons it is the second layer's conduction edge less the first's, and for holes the first layer's valence edge less the second's.", "barriers_eV": {"HSE06": {"electrons": 0.233, "holes": -0.234}, "HSE06 with spin–orbit coupling": {"electrons": 0.233, "holes": -0.295}}, "alignment_as_calculated": "of type II, with electrons in the first layer and holes in the second, whose edges lie 0.54 eV apart", "first_layer": {"material": "Si0.9375Ge0.03125Sn0.03125", "cell": "one special quasirandom structure of 32 atoms", "unstrained_a_by_Vegards_law_A": 5.473, "mean_strain_in_plane_percent": 1.24, "strain_along_growth_axis_percent": -1.01, "mean_tensile_stress_in_plane_GPa": 2.2, "mean_bond_lengths_A": {"Si–Ge": 2.405, "Si–Si": 2.37, "Si–Sn": 2.53}, "band_gap_eV": {"HSE06": 0.842, "HSE06 with spin–orbit coupling": 0.833}, "HSE06_valleys_above_conduction_edge_eV": {"Δ": [0.23, 0.23, 0.0], "X": [0.36, 0.34, 0.13], "L": [1.01, 1.01, 1.01, 1.01], "Γ": [2.15]}, "splitting_of_top_two_valence_bands_from_its_parents_under_this_strain_eV": 0.136, "small_cells_own_highest_level_above_the_valence_edge_eV": -0.019, "structure_before_relaxing": {"cell_A": [[7.836, 0.0, 0.0], [0.0, 7.836, 0.0], [0.0, 0.0, 10.82]], "symbols": ["Si", "Si", "Si", "Si", "Si", "Si", "Si", "Si", "Si", "Si", "Si", "Si", "Si", "Si", "Si", "Si", "Si", "Si", "Si", "Si", "Si", "Ge", "Si", "Si", "Si", "Si", "Si", "Si", "Si", "Si", "Si", "Sn"], "positions_A": [[0.0, 0.0, 0.676], [1.959, 0.0, 2.029], [1.959, 1.959, 3.381], [0.0, 1.959, 4.734], [0.0, 0.0, 6.086], [1.959, 0.0, 7.439], [1.959, 1.959, 8.791], [0.0, 1.959, 10.143], [0.0, 3.918, 0.676], [1.959, 3.918, 2.029], [1.959, 5.877, 3.381], [0.0, 5.877, 4.734], [0.0, 3.918, 6.086], [1.959, 3.918, 7.439], [1.959, 5.877, 8.791], [0.0, 5.877, 10.143], [3.918, 0.0, 0.676], [5.877, 0.0, 2.029], [5.877, 1.959, 3.381], [3.918, 1.959, 4.734], [3.918, 0.0, 6.086], [5.877, 0.0, 7.439], [5.877, 1.959, 8.791], [3.918, 1.959, 10.143], [3.918, 3.918, 0.676], [5.877, 3.918, 2.029], [5.877, 5.877, 3.381], [3.918, 5.877, 4.734], [3.918, 3.918, 6.086], [5.877, 3.918, 7.439], [5.877, 5.877, 8.791], [3.918, 5.877, 10.143]]}, "structure_after_relaxing": {"cell_A": [[7.836, 0.0, 0.0], [0.0, 7.836, 0.0], [0.0, 0.0, 10.835]], "symbols": ["Si", "Si", "Si", "Si", "Si", "Si", "Si", "Si", "Si", "Si", "Si", "Si", "Si", "Si", "Si", "Si", "Si", "Si", "Si", "Si", "Si", "Ge", "Si", "Si", "Si", "Si", "Si", "Si", "Si", "Si", "Si", "Sn"], "positions_A": [[-0.0, 0.003, 0.675], [1.941, 0.02, 2.058], [1.939, 1.962, 3.409], [0.003, 1.962, 4.735], [0.025, 0.018, 6.046], [1.94, 0.018, 7.42], [1.956, 1.96, 8.805], [0.003, 1.963, 10.163], [0.004, 3.915, 0.681], [1.941, 3.898, 2.06], [1.96, 5.874, 3.381], [0.004, 5.873, 4.731], [0.001, 3.898, 6.067], [1.94, 3.901, 7.421], [1.843, 5.877, 8.705], [0.004, 5.873, 10.157], [3.918, 0.115, 0.774], [5.895, 0.02, 2.059], [5.896, 1.958, 3.414], [3.914, 1.962, 4.738], [3.894, -0.001, 6.075], [5.897, 0.019, 7.421], [5.88, 1.984, 8.826], [3.915, 1.963, 10.169], [3.915, 3.803, 0.781], [5.895, 3.899, 2.061], [5.876, 5.878, 3.387], [3.914, 5.874, 4.735], [3.918, 3.919, 6.095], [5.897, 3.9, 7.422], [5.992, 5.852, 8.727], [3.913, 5.874, 10.163]]}}, "second_layer": {"material": "Si0.71875Ge0.15625Sn0.125", "cell": "one special quasirandom structure of 32 atoms", "unstrained_a_by_Vegards_law_A": 5.603, "mean_strain_in_plane_percent": -1.11, "strain_along_growth_axis_percent": 0.75, "mean_tensile_stress_in_plane_GPa": -1.6, "mean_bond_lengths_A": {"Ge–Ge": 2.456, "Ge–Sn": 2.575, "Si–Ge": 2.399, "Si–Si": 2.365, "Si–Sn": 2.528, "Sn–Sn": 2.696}, "band_gap_eV": {"HSE06": 0.841, "HSE06 with spin–orbit coupling": 0.77}, "HSE06_valleys_above_conduction_edge_eV": {"Δ": [0.0, 0.0, 0.07], "X": [0.07, 0.07, 0.1], "L": [0.62, 0.65, 0.67, 0.67], "Γ": [1.69]}, "splitting_of_top_two_valence_bands_from_its_parents_under_this_strain_eV": 0.076, "small_cells_own_highest_level_above_the_valence_edge_eV": 0.046, "structure_before_relaxing": {"cell_A": [[7.836, 0.0, 0.0], [0.0, 7.836, 0.0], [0.0, 0.0, 11.324]], "symbols": ["Si", "Si", "Si", "Si", "Si", "Si", "Si", "Si", "Si", "Sn", "Sn", "Si", "Si", "Si", "Si", "Si", "Si", "Ge", "Si", "Ge", "Ge", "Si", "Si", "Si", "Ge", "Si", "Sn", "Si", "Ge", "Si", "Sn", "Si"], "positions_A": [[0.0, 0.0, 0.708], [1.959, 0.0, 2.123], [1.959, 1.959, 3.539], [0.0, 1.959, 4.954], [0.0, 0.0, 6.37], [1.959, 0.0, 7.785], [1.959, 1.959, 9.201], [0.0, 1.959, 10.616], [0.0, 3.918, 0.708], [1.959, 3.918, 2.123], [1.959, 5.877, 3.539], [0.0, 5.877, 4.954], [0.0, 3.918, 6.37], [1.959, 3.918, 7.785], [1.959, 5.877, 9.201], [0.0, 5.877, 10.616], [3.918, 0.0, 0.708], [5.877, 0.0, 2.123], [5.877, 1.959, 3.539], [3.918, 1.959, 4.954], [3.918, 0.0, 6.37], [5.877, 0.0, 7.785], [5.877, 1.959, 9.201], [3.918, 1.959, 10.616], [3.918, 3.918, 0.708], [5.877, 3.918, 2.123], [5.877, 5.877, 3.539], [3.918, 5.877, 4.954], [3.918, 3.918, 6.37], [5.877, 3.918, 7.785], [5.877, 5.877, 9.201], [3.918, 5.877, 10.616]]}, "structure_after_relaxing": {"cell_A": [[7.836, 0.0, 0.0], [0.0, 7.836, 0.0], [0.0, 0.0, 11.29]], "symbols": ["Si", "Si", "Si", "Si", "Si", "Si", "Si", "Si", "Si", "Sn", "Sn", "Si", "Si", "Si", "Si", "Si", "Si", "Ge", "Si", "Ge", "Ge", "Si", "Si", "Si", "Ge", "Si", "Sn", "Si", "Ge", "Si", "Sn", "Si"], "positions_A": [[0.039, 0.053, 0.651], [1.95, 0.133, 2.034], [1.924, 1.844, 3.594], [0.004, 1.934, 4.941], [0.001, 0.057, 6.408], [1.926, 0.02, 7.817], [1.948, 1.957, 9.174], [-0.01, 1.945, 10.509], [-0.088, 3.875, 0.567], [1.928, 3.811, 2.065], [1.948, 6.003, 3.634], [-0.022, 5.886, 5.198], [0.021, 3.851, 6.393], [1.928, 3.894, 7.822], [1.941, 5.877, 9.187], [0.094, 5.896, 10.653], [3.875, 0.058, 0.654], [5.883, 0.1, 2.005], [5.917, 1.973, 3.495], [3.92, 1.938, 4.887], [3.92, 0.038, 6.432], [5.912, 0.142, 7.714], [5.887, 1.939, 9.158], [3.926, 1.922, 10.48], [4.008, 3.872, 0.576], [5.913, 3.807, 2.012], [5.894, 5.85, 3.541], [3.943, 5.885, 5.146], [3.895, 3.871, 6.411], [5.905, 3.781, 7.722], [5.888, 5.902, 9.145], [3.818, 5.92, 10.621]]}}, "superlattice_before_relaxing": {"cell_A": [[7.836, 0.0, 0.0], [0.0, 7.836, 0.0], [0.0, 0.0, 33.188]], "symbols": ["Si", "Si", "Si", "Si", "Si", "Si", "Si", "Si", "Si", "Si", "Si", "Si", "Si", "Si", "Si", "Si", "Si", "Si", "Si", "Si", "Si", "Ge", "Si", "Si", "Si", "Si", "Si", "Si", "Si", "Si", "Si", "Sn", "Si", "Si", "Si", "Si", "Si", "Si", "Si", "Si", "Si", "Si", "Si", "Si", "Si", "Si", "Si", "Si", "Si", "Si", "Si", "Si", "Si", "Si", "Si", "Si", "Si", "Sn", "Sn", "Si", "Si", "Si", "Si", "Si", "Si", "Ge", "Si", "Ge", "Ge", "Si", "Si", "Si", "Ge", "Si", "Sn", "Si", "Ge", "Si", "Sn", "Si", "Si", "Si", "Si", "Si", "Si", "Sn", "Sn", "Si", "Si", "Ge", "Si", "Ge", "Ge", "Si", "Sn", "Si"], "positions_A": [[7.836, 0.003, 0.675], [1.941, 0.02, 2.058], [1.939, 1.962, 3.409], [0.003, 1.962, 4.735], [0.025, 0.018, 6.046], [1.94, 0.018, 7.42], [1.956, 1.96, 8.805], [0.003, 1.963, 10.163], [0.004, 3.915, 0.681], [1.941, 3.898, 2.06], [1.96, 5.874, 3.381], [0.004, 5.873, 4.731], [0.001, 3.898, 6.067], [1.94, 3.901, 7.421], [1.843, 5.877, 8.705], [0.004, 5.873, 10.157], [3.918, 0.115, 0.774], [5.895, 0.02, 2.059], [5.896, 1.958, 3.414], [3.914, 1.962, 4.738], [3.894, 7.835, 6.075], [5.897, 0.019, 7.421], [5.88, 1.984, 8.826], [3.915, 1.963, 10.169], [3.915, 3.803, 0.781], [5.895, 3.899, 2.061], [5.876, 5.878, 3.387], [3.914, 5.874, 4.735], [3.918, 3.919, 6.095], [5.897, 3.9, 7.422], [5.992, 5.852, 8.727], [3.913, 5.874, 10.163], [7.836, 0.003, 11.51], [1.941, 0.02, 12.893], [1.939, 1.962, 14.244], [0.003, 1.962, 15.57], [0.004, 3.915, 11.516], [1.941, 3.898, 12.895], [1.96, 5.874, 14.216], [0.004, 5.873, 15.567], [3.918, 0.115, 11.609], [5.895, 0.02, 12.894], [5.896, 1.958, 14.249], [3.914, 1.962, 15.574], [3.915, 3.803, 11.616], [5.895, 3.899, 12.896], [5.876, 5.878, 14.222], [3.914, 5.874, 15.57], [0.039, 0.053, 16.904], [1.95, 0.133, 18.287], [1.924, 1.844, 19.846], [0.004, 1.934, 21.193], [0.001, 0.057, 22.661], [1.926, 0.02, 24.069], [1.948, 1.957, 25.427], [7.826, 1.945, 26.761], [7.748, 3.875, 16.819], [1.928, 3.811, 18.318], [1.948, 6.003, 19.886], [7.814, 5.886, 21.45], [0.021, 3.851, 22.645], [1.928, 3.894, 24.074], [1.941, 5.877, 25.439], [0.094, 5.896, 26.906], [3.875, 0.058, 16.907], [5.883, 0.1, 18.257], [5.917, 1.973, 19.747], [3.92, 1.938, 21.14], [3.92, 0.038, 22.685], [5.912, 0.142, 23.967], [5.887, 1.939, 25.41], [3.926, 1.922, 26.732], [4.008, 3.872, 16.828], [5.913, 3.807, 18.265], [5.894, 5.85, 19.794], [3.943, 5.885, 21.399], [3.895, 3.871, 22.663], [5.905, 3.781, 23.975], [5.888, 5.902, 25.398], [3.818, 5.92, 26.874], [0.039, 0.053, 28.194], [1.95, 0.133, 29.577], [1.924, 1.844, 31.137], [0.004, 1.934, 32.484], [7.748, 3.875, 28.11], [1.928, 3.811, 29.608], [1.948, 6.003, 31.177], [7.814, 5.886, 32.74], [3.875, 0.058, 28.197], [5.883, 0.1, 29.548], [5.917, 1.973, 31.037], [3.92, 1.938, 32.43], [4.008, 3.872, 28.118], [5.913, 3.807, 29.555], [5.894, 5.85, 31.084], [3.943, 5.885, 32.689]]}, "superlattice_after_relaxing": {"cell_A": [[7.836, 0.0, 0.0], [0.0, 7.836, 0.0], [0.0, 0.0, 33.188]], "symbols": ["Si", "Si", "Si", "Si", "Si", "Si", "Si", "Si", "Si", "Si", "Si", "Si", "Si", "Si", "Si", "Si", "Si", "Si", "Si", "Si", "Si", "Ge", "Si", "Si", "Si", "Si", "Si", "Si", "Si", "Si", "Si", "Sn", "Si", "Si", "Si", "Si", "Si", "Si", "Si", "Si", "Si", "Si", "Si", "Si", "Si", "Si", "Si", "Si", "Si", "Si", "Si", "Si", "Si", "Si", "Si", "Si", "Si", "Sn", "Sn", "Si", "Si", "Si", "Si", "Si", "Si", "Ge", "Si", "Ge", "Ge", "Si", "Si", "Si", "Ge", "Si", "Sn", "Si", "Ge", "Si", "Sn", "Si", "Si", "Si", "Si", "Si", "Si", "Sn", "Sn", "Si", "Si", "Ge", "Si", "Ge", "Ge", "Si", "Sn", "Si"], "positions_A": [[7.798, 0.038, 0.752], [1.963, 0.021, 2.047], [1.973, 1.961, 3.397], [0.01, 1.965, 4.705], [0.028, 0.024, 6.031], [1.936, 0.02, 7.414], [1.955, 1.966, 8.796], [0.008, 1.97, 10.155], [-0.004, 3.868, 0.7], [1.961, 3.889, 2.038], [1.957, 5.868, 3.366], [0.011, 5.867, 4.733], [0.006, 3.89, 6.057], [1.937, 3.899, 7.415], [1.839, 5.874, 8.689], [0.009, 5.868, 10.14], [3.959, 0.011, 0.758], [5.876, 0.02, 2.118], [5.864, 1.97, 3.431], [3.909, 1.966, 4.766], [3.892, 7.829, 6.076], [5.9, 0.02, 7.414], [5.88, 1.986, 8.823], [3.909, 1.97, 10.163], [3.924, 3.895, 0.715], [5.878, 3.892, 2.057], [5.881, 5.863, 3.403], [3.909, 5.867, 4.732], [3.913, 3.923, 6.103], [5.901, 3.898, 7.414], [5.995, 5.85, 8.717], [3.908, 5.869, 10.147], [7.847, -0.002, 11.476], [1.931, 0.015, 12.886], [1.924, 1.957, 14.234], [-0.022, 1.941, 15.561], [0.006, 3.923, 11.514], [1.938, 3.907, 12.904], [1.956, 5.883, 14.239], [-0.029, 5.905, 15.567], [3.903, 0.114, 11.586], [5.9, 0.016, 12.825], [5.909, 1.925, 14.19], [3.936, 1.916, 15.493], [3.912, 3.808, 11.617], [5.897, 3.907, 12.893], [5.875, 5.918, 14.187], [3.941, 5.927, 15.563], [0.013, 0.024, 16.933], [1.952, 0.096, 18.283], [1.92, 1.852, 19.806], [0.019, 1.936, 21.196], [0.006, 0.061, 22.67], [1.923, 0.021, 24.082], [1.945, 1.958, 25.433], [7.829, 1.946, 26.769], [7.715, 3.906, 16.839], [1.93, 3.85, 18.297], [1.953, 6.001, 19.92], [7.815, 5.885, 21.472], [0.026, 3.848, 22.656], [1.926, 3.894, 24.087], [1.938, 5.877, 25.446], [0.099, 5.895, 26.918], [3.903, 0.042, 16.931], [5.882, 0.1, 18.306], [5.918, 1.974, 19.782], [3.903, 1.939, 21.141], [3.914, 0.044, 22.698], [5.914, 0.147, 23.973], [5.89, 1.941, 25.418], [3.924, 1.924, 26.729], [4.039, 3.888, 16.841], [5.911, 3.807, 18.309], [5.89, 5.848, 19.83], [3.944, 5.884, 21.43], [3.891, 3.865, 22.679], [5.908, 3.778, 23.982], [5.891, 5.902, 25.406], [3.813, 5.92, 26.877], [0.045, 0.058, 28.2], [1.957, 0.149, 29.585], [1.935, 1.835, 31.184], [-0.033, 1.925, 32.48], [7.756, 3.871, 28.121], [1.933, 3.794, 29.631], [1.96, 6.01, 31.162], [7.809, 5.894, 32.694], [3.87, 0.064, 28.19], [5.877, 0.101, 29.531], [5.909, 1.969, 31.018], [3.959, 1.932, 32.473], [3.998, 3.868, 28.117], [5.906, 3.804, 29.543], [5.886, 5.851, 31.055], [3.953, 5.888, 32.681]]}, "run_times": ["r²SCAN+rVV10 relaxation of a strained layer in VASP, 2 runs (32 atoms): 779 to 1,617 s each on 16 vCPUs (AMD EPYC).", "r²SCAN and HSE06 levels of a strained layer in VASP, 2 runs (32 atoms): 789 to 813 s each on 16 vCPUs (AMD EPYC, Intel Xeon).", "r²SCAN levels of a strained layer, without and with spin–orbit coupling, in VASP, 2 runs (32 atoms): 205 to 617 s each on 16 vCPUs (AMD EPYC).", "r²SCAN relaxation of the superlattice in VASP (96 atoms): 497 s on 60 vCPUs (AMD EPYC)."]}